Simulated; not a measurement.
{"what": "One Xe atom of 25 eV hits bare amorphous InGaZnO₄, along the normal, as an ion from a plasma would", "aimed_at": "a point 0.1 Å from the highest In atom", "series": "Other records change one of the energy, the projectile, the angle, the aim and the surface.", "method": "Born–Oppenheimer dynamics on r²SCAN forces from plane-wave PAW DFT in VASP, at a cutoff of 400 eV, with the PAW files O_GW_new, Zn_GW, In_d_GW, Ga_d_GW, H_GW and Xe_GW, the Γ point, Gaussian smearing of 0.08 eV and no dipole correction. Our script moved the atoms by velocity Verlet, with a varying time step. The slab was relaxed in r²SCAN, to forces of 0.04 eV/Å, and starts at rest, with no thermal or zero-point motion. The Xe arrives as a neutral atom with 25 eV far from the surface, and stands for an ion that has been neutralised on its way in. The atoms at the slab's back are on weak springs, with friction and a mass of at least 16 daltons, so that they take up the shock as a deep solid would. Atoms over 6.1 Å to the side of the first contact have a weaker friction, which takes up what would have spread sideways, unless the projectile has touched them or they're off their sites. Spin-polarised states are tried as atoms come loose. They're also tried every 70 steps while a bond is broken. From 101 fs on, up to 32 more trials come every four steps while a recoil of B, C, N, O, S, Se, Mo or W that has been torn from its bonds has no moment, or has come back with a high spin (when a lower one is tried), and up to 20 of them every ten steps while a bond is broken and there's no spin. A torn recoil counts as loose. If a trial's state is lower, and the atom or group that gains the moment is loose, that gets the difference back as motion, having been pulled back by too high a state. Otherwise the difference is lost. Whatever comes clear of the slab is taken out of the cell, and its energy is corrected for the rest of its way by calculating it and the slab apart. The run ends 60 fs after the last atom had 1 eV or was on its way out, or at a limit of time or steps. It goes on for up to 510 fs after the hardest collision while a halogen, or a projectile heavier than He, is driven in and most of the energy is potential, since it may then rebound. This one first stopped at 242 fs, and was continued in case a displaced atom had been slow only at its turning point. If a bond has changed, an atom other than H is over 2 Å from its place, or the slab has gained or lost an atom, it's then relaxed with its back held, which is a sudden quench.", "surface": "The slab was cut from a glass that the learned potential PET-MAD-S 1.6 quenched from the melt, and that r²SCAN+rVV10 relaxed to zero stress. Its lower part is held, and carries three split water molecules. That potential placed the water, and annealed the slab, and r²SCAN+rVV10 then chose among several forms. This is one patch of 1.2 nm² of one glass, whose sites differ from each other and from other patches'. For this impact it was repeated sideways, to 2 times the area. The cell is Ga₂₄In₂₄Zn₂₄O₁₀₂H₁₂, over 233 Å², and 11.4 Å thick. Here only 40 atoms count as its back, and the rest are free.", "known_errors": "This is one trajectory, and no yield or mean. The first collision changes smoothly with the aim and the energy, but what leaves and what damage stays can change wholly with a shift of a few tenths of an Å, as a real surface's vibrations would bring. The surface is undamaged, where one under a plasma is soon disordered. The electrons stay in their ground state, so an ion's neutralisation energy and any heating of the electrons are left out. Along the part of its path that lies no more than 1 Å outside the slab, Lindhard and Scharff's formula puts the projectile's loss to them at 0.3 eV (1% of its energy), which is only a rough guide for so slow an atom. The usual cells' sizes and frictions were tested with the learned potential NEP89 and a ZBL repulsion, on 780 impacts of Ar at 25 to 75 eV on 13 surfaces, against cells of about 800 to 1,500 atoms, which for the amorphous ones were wider but no deeper. The projectile's fate was the same in 97%, and the energy that it kept differed by a mean 0.4% of the impact's. Where either cell lost an atom off its top, both lost as many in about 70%. The counts of broken bonds differed by 28% of their mean. This sort of impact hasn't been checked against measurements.", "doubts": ["Some of these results are doubtful; see the notes after them."], "depths": "Depths count down from the host's top, which is the highest atom of its own elements in the slab at rest, outside any loose molecule, and are negative above that. Bonds are judged by distance.", "first_atoms_near_the_line_of_flight_in_r²SCAN": [{"atom": "O", "depth_Å": 0.0, "off_the_line_by_Å": 1.69, "bonded_to": "1 Ga and 1 In", "its_shortest_bond_Å": 1.78, "Bader_charge_e": -1.15}, {"atom": "In", "depth_Å": 1.18, "off_the_line_by_Å": 0.1, "bonded_to": "4 O", "its_shortest_bond_Å": 1.98, "Bader_charge_e": 1.8}, {"atom": "O", "depth_Å": 0.99, "off_the_line_by_Å": 1.87, "bonded_to": "1 Ga and 1 In", "its_shortest_bond_Å": 1.78, "Bader_charge_e": -1.18}, {"atom": "O", "depth_Å": 2.4, "off_the_line_by_Å": 1.75, "bonded_to": "2 In and 1 Zn", "its_shortest_bond_Å": 1.85, "Bader_charge_e": -1.24}], "outcome_in_r²SCAN": "The Xe is reflected, and keeps 0.78 eV (3.1% of its energy). Nothing else leaves within 563 fs. Once relaxed, atoms of the slab that have moved by over 1 Å: 1 Ga, 2 In and 4 O (the deepest began 4.2 Å beneath the host's top). The furthest move is 2.16 Å. Bonds between its remaining atoms that are broken: 3 In–O, 1 Zn–O and 1 Ga–O. New ones: 6 In–O, 2 Ga–O and 1 Zn–O (1.97 to 2.33 Å).", "the_trajectory_in_r²SCAN": {"fs": 563, "steps": 200, "the_projectile's_greatest_depth_Å": -0.36, "its_closest_approaches_Å": {"In": 1.91, "O": 2.23}, "what_came_clear": [{"what": "Xe", "through": "the top", "clear_after_fs": 182, "kinetic_energy_far_away_eV": 0.78, "degrees_from_the_normal": 63, "turned_by_degrees": 117, "cost_of_the_rest_of_its_way_when_taken_out_eV": 0.05}], "greatest_kinetic_energy_of_one_of_the_slab's_atoms_eV": {"O": {"in_the_trajectory": 2.61, "from_a_head-on_collision_of_two_free_atoms": 9.68}, "In": {"in_the_trajectory": 13.94, "from_a_head-on_collision_of_two_free_atoms": 24.89}, "Ga": {"in_the_trajectory": 0.74, "from_a_head-on_collision_of_two_free_atoms": 22.65}, "Zn": {"in_the_trajectory": 0.76, "from_a_head-on_collision_of_two_free_atoms": 22.19}}, "where_the_energy_is_at_the_end_eV": {"the_motion_of_all_that_left": 0.78, "the_motion_of_all_that_stayed": 5.92, "potential_energy": 8.73, "taken_up_by_friction": 8.87, "lost_by_the_total's_error": 0.71}, "some_steps": {"columns": ["fs", "the projectile's depth, Å", "its kinetic energy, eV", "its nearest atom, Å", "the slab's kinetic energy, eV", "the potential energy, eV"], "rows": [[1.3, -3.32, 25.04, "O 3.73", 0.0, -0.04], [11.6, -2.7, 25.01, "O 3.19", 0.0, -0.02], [22.3, -2.05, 24.6, "O 2.68", 0.01, 0.37], [33.1, -1.41, 22.55, "O 2.32", 0.19, 2.22], [46.6, -0.71, 11.83, "In 1.98", 2.43, 10.71], [51.6, -0.54, 5.71, "In 1.91", 6.29, 13.0], [87.7, -0.4, 0.72, "O 2.49", 14.95, 9.2], [130.4, -0.63, 0.84, "O 3.59", 11.46, 12.42], [170.8, -0.86, 0.83, "O 3.92", 10.45, 12.91], [212.4, null, null, null, 8.95, 13.53], [548.0, null, null, null, 6.32, 8.62]]}}, "the_hardest_collision": {"about": "The step with the greatest force on the projectile, before anything had left. Its potential energy counts from the slab at rest and the projectile far away, and is a single point in each method on r²SCAN's structures.", "fs": 51.6, "depth_Å": -0.54, "nearest_atom": "In", "distance_Å": 1.91, "r²SCAN_force_eV_per_Å": 38.9, "the_projectile's_kinetic_energy_eV": 5.71, "potential_energy_eV": {"r²SCAN": 13.0, "r²SCAN+rVV10": 12.78, "PBEsol": 12.17, "RPBE": 13.71}, "the_methods'_spread": "1.54 eV, which is 6% of the impact's energy"}, "afterwards": {"about": "The slab was relaxed in r²SCAN to forces of 0.05 eV/Å, which can leave a few tenths of an eV of strain. The lasting energy is that of this slab, and of each atom or group that was taken out, relaxed and at rest, over the untouched slab's and the free projectile's. The other methods' are single points on r²SCAN's structures.", "lasting_energy_eV (negative is downhill)": {"r²SCAN": 2.87, "r²SCAN+rVV10": 2.71, "PBEsol": 2.72, "RPBE": 3.09}, "methods_on_its_sign": "they agree", "starting_places_with_no_like_atom_within_1_Å": "1 Ga, 2 In and 4 O", "the_furthest_moves_of_over_1_Å": ["O from -1.50 0.78 0.00 to -2.54 0.30 -1.83", "In from -0.09 -0.03 -1.18 to 1.06 0.06 -2.69", "Ga from 2.65 0.15 -2.59 to 3.53 1.41 -2.83", "O from 1.87 0.12 -0.99 to 2.26 1.23 -1.51", "O from -0.84 1.59 -2.60 to -0.89 2.84 -2.66", "In from 0.30 2.25 -4.23 to -0.41 3.12 -4.63", "O from -3.46 -1.15 -2.03 to -4.06 -1.68 -2.80"]}, "starting_structure": {"about": "36 atoms at and beneath the first contact, relaxed in r²SCAN. All places are in Cartesian Å, with x and y from the aim, and z from the host's top. The line of flight crosses x = y = 0 at z = -1.18.", "cell": [[-10.511, 10.751, 0.0], [-11.147, -10.751, 0.0], [0.0, 0.0, 25.4]], "r²SCAN_gap_on_these_k-points_eV": 2.0, "atoms": ["O -1.50 0.78 0.00", "O -2.44 3.76 -0.95", "O 1.87 0.12 -0.99", "In -0.09 -0.03 -1.18", "Ga -2.11 1.94 -1.21", "Ga -4.30 3.71 -1.34", "O -4.01 1.84 -1.58", "Zn -1.23 4.95 -1.62", "Zn -1.54 -5.81 -1.62", "O 0.15 -5.13 -1.79", "O 0.47 5.62 -1.79", "O -3.46 -1.15 -2.03", "Zn -3.85 -2.99 -2.03", "O -0.68 -1.61 -2.40", "Ga -4.58 0.28 -2.41", "Zn -0.43 -3.44 -2.44", "O 4.51 -0.21 -2.57", "Ga 2.65 0.15 -2.59", "O -0.84 1.59 -2.60", "O -2.51 -4.27 -2.61", "Zn 1.52 -5.41 -3.12", "Zn 1.83 5.34 -3.12", "O 2.31 -1.43 -3.59", "In 4.35 -1.93 -3.80", "In -2.19 -1.06 -3.81", "O 2.20 1.46 -3.82", "O -3.83 0.30 -4.15", "O 0.50 -3.59 -4.20", "In 0.30 2.25 -4.23", "O 1.17 4.19 -4.57", "Ga 0.88 -1.83 -4.69", "O -2.85 -2.80 -4.96", "O -0.53 -0.60 -5.02", "Zn 3.63 1.45 -5.13", "O -2.43 2.41 -5.27", "O 0.16 2.05 -6.28"]}, "notes_on_the_results": {"doubts": ["The total energy fell by up to 0.71 eV (3% of the impact's energy)."]}, "run_times": ["r²SCAN relaxation in VASP, 2 runs (186 atoms): 4,363 to 9,011 s each on 32 vCPUs (AMD EPYC).", "single points of a free atom or molecule in VASP, in several spin states (r²SCAN) (1 atoms): 139 s on 16 vCPUs (AMD EPYC).", "a leg of a r²SCAN trajectory in VASP, 16 runs (187 atoms): 2,262 to 9,777 s each on 32 vCPUs (AMD EPYC, Intel Xeon).", "r²SCAN relaxation in VASP, after an impact, 4 runs (186 atoms): 9,222 to 15,199 s each on 32 vCPUs (AMD EPYC, Intel Xeon).", "single points in VASP (r²SCAN, r²SCAN+rVV10, PBEsol, RPBE), 3 runs (186 to 187 atoms): 1,738 to 2,081 s each on 32 vCPUs (AMD EPYC, Intel Xeon).", "single points of a free atom or molecule in VASP, in several spin states (r²SCAN, r²SCAN+rVV10, PBEsol, RPBE) (1 atoms): 111 s on 16 vCPUs (AMD EPYC).", "r²SCAN single point in VASP, with Bader's charges by critic2 (186 atoms): 1,355 s on 32 vCPUs (AMD EPYC)."]}